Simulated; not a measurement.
{"stack_from_the_bottom_up": "Al3Sc(111) | 7 atomic planes of Ti-terminated TiN(111) | Al3Sc(111)", "subject": "The electrical resistance and the adhesion of a thin crystalline layer between two conductors, as at the floor of a via in a chip's wiring.", "series": ["Conductors on both sides of 7 atomic planes of Ti-terminated TiN(111) (what changes is the conductor, and with it the match of the lattices)", "Liners between two crystals of Al3Sc(111) (what changes is the liner, which is one sheet, a film of about 1 nm, or a few such films)"], "method": {"structure": "Plane-wave PAW r²SCAN in our DFT code, at 0 K, with a smooth cutoff centred on 510 eV and no spin–orbit coupling. The slab has 68 atoms and 30 Å², with vacuum beyond it and a dipole correction. Its crystals share one plane lattice, at which each bulk was relaxed along the normal. Each lead's outer planes keep that bulk's spacing, and the upper ones move as one block. The rest was relaxed with 28 k-points in the plane and 0.2 eV of Gaussian smearing, without spin.", "search": "The learned potentials PET-MAD-XS and PET-MAD proposed forms, in 360 relaxations and short anneals. Those varied each crystal's translation and twin, and the number of each lead's atoms at its face (by whole formula units), which come from or go to its bulk. 2 of 2 independent searches ended within 0.01 J/m² of PET-MAD's lowest. r²SCAN relaxed 6 forms, and the lowest that kept both leads' crystals whole is given. The faces, their terminations and orientation, and the repeat were chosen, and not searched. The interfaces were kept sharp, so mixing and reaction weren't tried.", "resistance": "Landauer transmission at zero bias between two semi-infinite perfect crystals, from plane-wave PAW DFT in our DFT code, in r²SCAN, PBEsol and LAK (the meta-GGA of Lebeda, Aschebrock and Kümmel), all on one structure. The junction's potential comes from a slab of 100 atoms, with about 15 Å or more of each crystal, k-points that span 38 Å or more, a Gaussian smearing of 0.1 eV and no search for lower electronic states. Each crystal's potential comes from a bulk run of its own. The plane waves fade out smoothly around 510 eV in r²SCAN, 480 eV in PBEsol and 570 eV in LAK. The conductance per area, G, is averaged over the electrons' energies at 300 K, with the atoms at rest, and is summed over 1,308 inequivalent k-points in r²SCAN, which the program refined. With G₁ and G₂ the perfect crystals' ballistic conductances, the specific resistance is 1/G − (1/G₁ + 1/G₂)/2, a formula that takes the arriving electrons' directions to be randomised. 1 fΩ m² is 10⁻¹⁵ Ω m².", "adhesion": "The work of adhesion parts two materials. A bare lead is left with a perfect, pure face, for which any atoms come from or go to its bulk, and a film stays on its other side. The stack has the same layers from both ends, so only its upper side was parted. Each half keeps the stack's plane lattice, and was shaken and relaxed by r²SCAN, with no search for reconstructions. The energies are single points with 52 k-points and 0.15 eV of smearing, extrapolated to none, each with a search for lower electronic states, which tries other magnetic orders in r²SCAN only. PBEsol and RPBE use r²SCAN's structures, scaled evenly to their own mean volume of the two leads."}, "checks_and_errors": {"resistance": "This method missed its lab check. On sharp joins of 27 pairs of elemental metals, the main method differed from the resistances measured in cold, mostly sputtered multilayers by a factor of 1.8 on average, with 16 too high, and several off by over threefold. A magnet counted by a quarter of the sum of its two spins' resistances. Without the 4 pairs that mix most in those samples the mean factor was 1.6. Where two pairs' measurements differ by over 75%, it ordered them rightly 83% of the time. Through a layer of h-BN it was many orders of magnitude under the one measurement, whose transferred sheet may not have been in clean contact. We found no usable measurement for a conducting liner, a residue or a compound's join. As a second code, SIESTA with TBtrans repeated 88 of our smaller junctions in PBEsol, on the same structures and by the same formula. Of those, 53 had a liner or residue, and 81 were drawn at random. It gave no result on 2 more. It hadn't finished 2 more. Our DFT code's whole resistance differed from SIESTA's by a median 1.9%, and by at most 17%.", "adhesion": "Works of adhesion missed our lab check, on 12 similar pairs, nearly all with Cu. Clean cells at 0 K differed from the measurements, most of which were made hot, by 99% of their size on average (10 too high).", "our_tests_of_these_stacks": "In 12 stacks, longer leads with refined k-points moved the resistance by under 4%, but by 9% through graphene. In eight, denser k-points moved the work by under 1%. Relaxing 4 Å more of each lead moved the work by up to 3%, and the resistance by up to 4% in six joins and by 5, 9 and 21% through three crystalline films. In 11 such stacks drawn at random, a search of twice the effort from another seed found a form over 0.01 J/m² lower once, by 0.08 J/m². The match matters more: Mo(001) | TiN(001) | Mo(001) had about three times the resistance and twice the adhesion with Mo[100] along TiN[110], atom for atom, as with their cube axes aligned, at 8:9 cells. ", "limits": "The film has no vacancies or grain boundaries, and its atoms are at rest, so it lacks a real film's own resistivity, and its resistance needn't rise with its thickness. A real liner is often amorphous, off its formula or oxidised. A small repeat has no widely spaced misfit dislocations, and fixes the crystals' orientation and strain."}, "layers_in_r²SCAN": {"lower Al3Sc": {"crystal": "L12", "surface_cells": 1, "principal_strains_in_the_plane_percent": [1.2, 1.2], "strain_along_the_normal_percent": -0.5}, "TiN": {"crystal": "rock salt", "surface_cells": 4, "principal_strains_in_the_plane_percent": [-2.3, -2.3], "height_from_its_lowest_atom_to_its_highest_A": 7.43, "mean_and_largest_distance_of_an_atom_from_its_crystal's_site_A": [0.03, 0.08], "least_angle_between_its_closest_rows_of_metal_atoms_and_those_of_the_crystal_below_deg": 0}, "upper Al3Sc": {"crystal": "L12", "surface_cells": 1, "principal_strains_in_the_plane_percent": [1.2, 1.2], "strain_along_the_normal_percent": -0.5, "least_angle_between_its_closest_rows_of_metal_atoms_and_those_of_the_crystal_below_deg": 0, "orientation": "the lower lead's"}, "atoms_added_to_the_lower_and_the_upper_lead's_perfect_face": [0, 0]}, "resistance": {"by_method": {"r²SCAN": {"specific_resistance_fOhm_m2": 10.1, "conductance_per_fOhm_m2": 0.08347, "perfect_crystal's_ballistic_conductance_per_fOhm_m2": 0.539, "percent_of_channels_reflected": 84.5, "program's_estimate_of_the_k_sum's_error_in_the_conductance_percent": 1.0}, "PBEsol": {"specific_resistance_fOhm_m2": 11.3, "conductance_per_fOhm_m2": 0.07611, "perfect_crystal's_ballistic_conductance_per_fOhm_m2": 0.544, "percent_of_channels_reflected": 86.0, "program's_estimate_of_the_k_sum's_error_in_the_conductance_percent": 1.0}, "LAK": {"specific_resistance_fOhm_m2": 8.95, "conductance_per_fOhm_m2": 0.09255, "perfect_crystal's_ballistic_conductance_per_fOhm_m2": 0.539, "percent_of_channels_reflected": 82.8, "program's_estimate_of_the_k_sum's_error_in_the_conductance_percent": 1.0}}, "range_across_methods_as_percent_of_their_mean": 23.2, "what_it_adds_to_a_via_of_10_by_10_nm_in_r²SCAN_ohm": 101}, "adhesion": {"TiN | upper Al3Sc": {"work_of_adhesion_J_m2": {"r²SCAN": 3.92, "PBEsol": 4.03, "RPBE": 3.39}, "work_functions_of_the_parted_faces_in_r²SCAN_eV": {"lower half": 4.57, "upper half": 4.31}}}, "other_low_forms": [{"upper_lead's_orientation": "turned by 180° about the normal from the given form's", "r²SCAN_energy_over_the_given_form_J_m2": 0.028, "r²SCAN_specific_resistance_fOhm_m2": 8.76}], "with_copper_for_comparison": {"Cu(111) | 7 atomic planes of Ti-terminated TiN(111) | Cu(111)": {"specific_resistance_fOhm_m2": {"r²SCAN": 3.88, "PBEsol": 3.66, "LAK": 4.08}, "work_of_adhesion_J_m2": {"r²SCAN": 3.7, "PBEsol": 3.89, "RPBE": 3.01}}}, "bonds_and_charges_in_r²SCAN": {"lower Al3Sc | TiN": {"spacing_of_the_two_first_layers_A": 2.32, "their_ranges_of_heights_A": [0.19, 0.08], "pairs_of_the_two_materials": {"Al-N": {"shortest_A": 3.81}, "Al-Ti": {"shortest_A": 2.82, "within_3.19_A": {"per_nm2": 30.4, "mean_A": 2.82}}, "Sc-Ti": {"shortest_A": 3.0, "within_3.48_A": {"per_nm2": 10.1, "mean_A": 3.0}}}, "atoms_at_the_interface": {"lower Al3Sc": {"Al": {"atoms": 3}, "Sc": {"atoms": 1}}, "TiN": {"Ti": {"atoms": 4}}}}, "TiN | upper Al3Sc": {"spacing_of_the_two_first_layers_A": 2.32, "their_ranges_of_heights_A": [0.08, 0.19], "pairs_of_the_two_materials": {"N-Al": {"shortest_A": 3.81}, "Ti-Al": {"shortest_A": 2.82, "within_3.19_A": {"per_nm2": 30.4, "mean_A": 2.82}}, "Ti-Sc": {"shortest_A": 3.0, "within_3.48_A": {"per_nm2": 10.1, "mean_A": 3.0}}}, "atoms_at_the_interface": {"TiN": {"Ti": {"atoms": 4}}, "upper Al3Sc": {"Sc": {"atoms": 1}, "Al": {"atoms": 3}}}}, "the leads' deeper relaxed planes": {"lower Al3Sc": {"Al": {"atoms": 6}, "Sc": {"atoms": 2}}, "upper Al3Sc": {"Sc": {"atoms": 2}, "Al": {"atoms": 6}}}}, "notes": ["r²SCAN found moments of up to 0.7 μB in the lower half, counting the slab's far faces.", "PBEsol found moments of up to 0.6 μB in the lower half, counting the slab's far faces.", "RPBE found moments of up to 0.7 μB in the lower half, counting the slab's far faces."], "structure": {"about": "The relaxed slab. Its first 8 atoms and its next 8 are perfect crystal, which the lower and the upper lead continue.", "cell_A": [[5.848, 0.0, 0.0], [-2.924, 5.0645, 0.0], [0.0, 0.0, 44.0]], "atoms_A": [["Al", 1.462, 4.22, 8.849], ["Al", 0.0, 1.688, 8.849], ["Al", -1.462, 4.22, 8.849], ["Sc", 2.924, 1.688, 8.849], ["Al", 1.462, 0.844, 6.5], ["Al", 2.924, 3.376, 6.5], ["Al", 4.386, 0.844, 6.5], ["Sc", 0.0, 3.376, 6.5], ["Sc", 1.455, 2.537, 35.067], ["Al", -0.007, 0.004, 35.067], ["Al", -1.469, 2.537, 35.067], ["Al", 2.917, 0.004, 35.067], ["Sc", 4.379, 0.848, 37.415], ["Al", -0.007, 3.381, 37.415], ["Al", 1.455, 0.848, 37.415], ["Al", 2.917, 3.381, 37.415], ["Al", 1.51, 4.252, 16.027], ["Al", -0.003, 1.632, 16.026], ["Al", -1.516, 4.252, 16.025], ["Sc", 2.92, 1.69, 15.841], ["Al", 1.439, 0.833, 13.573], ["Al", 2.923, 3.404, 13.573], ["Al", 4.407, 0.832, 13.576], ["Sc", -0.001, 3.378, 13.596], ["Al", -1.461, 2.534, 11.209], ["Al", 2.923, -0.001, 11.21], ["Al", 1.459, 2.534, 11.211], ["Sc", -0.001, 0.001, 11.23], ["Ti", -0.004, 3.379, 18.242], ["Ti", 2.92, 3.385, 18.316], ["Ti", 4.388, 0.843, 18.317], ["Ti", 1.453, 0.843, 18.315], ["N", -0.004, 5.058, 19.466], ["N", -0.003, 0.002, 19.471], ["N", -1.457, 2.539, 19.466], ["N", 1.45, 2.539, 19.466], ["Ti", 1.46, 4.223, 20.688], ["Ti", -1.467, 4.223, 20.686], ["Ti", -0.003, 1.689, 20.688], ["Ti", 2.92, 1.691, 20.69], ["N", 4.382, 0.847, 21.961], ["N", 1.459, 0.848, 21.958], ["N", -0.002, 3.378, 21.955], ["N", 2.92, 3.377, 21.958], ["Ti", -0.002, 0.002, 23.23], ["Ti", 2.92, 0.002, 23.227], ["Ti", 1.459, 2.534, 23.226], ["Ti", -1.466, 2.536, 23.227], ["N", -0.011, 1.686, 24.45], ["N", 2.929, 1.686, 24.45], ["N", 1.459, 4.232, 24.449], ["N", -1.466, 4.223, 24.445], ["Ti", 1.459, 0.84, 25.6], ["Ti", 4.383, 0.846, 25.674], ["Ti", 2.926, 3.381, 25.601], ["Ti", -0.008, 3.381, 25.599], ["Sc", 1.459, 2.535, 28.075], ["Al", -2.877, 5.038, 27.891], ["Al", -1.465, 2.593, 27.89], ["Al", -0.055, 5.037, 27.889], ["Sc", 4.38, 0.847, 30.32], ["Al", -0.028, 3.393, 30.34], ["Al", 1.457, 0.821, 30.343], ["Al", 2.94, 3.392, 30.342], ["Sc", -1.468, 4.224, 32.685], ["Al", 2.92, 1.691, 32.705], ["Al", 1.456, 4.226, 32.705], ["Al", -0.008, 1.691, 32.707]]}, "run_times": ["r²SCAN relaxation of a bulk crystal, in our DFT code (4 atoms): 11 s on 16 vCPUs (AMD EPYC).", "r²SCAN relaxation of a bulk crystal, in our DFT code (2 atoms): 5 s on 8 vCPUs (AMD EPYC).", "r²SCAN relaxation of the bulk crystals on their common plane lattice, in our DFT code (4 atoms): 62 s on 16 vCPUs (AMD EPYC).", "search for the stack's forms with the learned potentials PET-MAD-XS and PET-MAD, 2 runs (68 atoms): 271 to 290 s each on 16 vCPUs (AMD EPYC, Intel Xeon).", "r²SCAN relaxation of the stack, in our DFT code, 5 runs (68 atoms): 14 to 17 s each on one H200.", "r²SCAN relaxation of the stack, in our DFT code (68 atoms): 17 s on one H100.", "r²SCAN single point, in our DFT code, 3 runs (48 to 68 atoms): 31 to 47 s each on one H200.", "r²SCAN relaxation of one of the parted halves, in our DFT code (48 atoms): 12 s on one H100.", "r²SCAN relaxation of one of the parted halves, in our DFT code (48 atoms): 15 s on one H200.", "r²SCAN single point, in our DFT code, 2 runs (20 to 48 atoms): 172 to 687 s each on 16 vCPUs (AMD EPYC).", "PBEsol relaxation of a bulk crystal, in our DFT code (4 atoms): 15 s on 16 vCPUs (AMD EPYC).", "PBEsol single point, in our DFT code (48 atoms): 15 s on one H200.", "RPBE relaxation of a bulk crystal, in our DFT code (4 atoms): 18 s on 16 vCPUs (AMD EPYC).", "RPBE single point, in our DFT code, 2 runs (48 to 68 atoms): 19 to 20 s each on one H200.", "r²SCAN relaxation of one of the parted halves, in our DFT code (20 atoms): 28 s on 16 vCPUs (AMD EPYC).", "PBEsol single point, in our DFT code (20 atoms): 94 s on 16 vCPUs (AMD EPYC).", "RPBE single point, in our DFT code (20 atoms): 83 s on 16 vCPUs (AMD EPYC).", "PBEsol single point, in our DFT code (68 atoms): 19 s on one H100.", "r²SCAN transmission in our DFT code, 3 runs (100 atoms): 34 to 98 s each on one H200.", "PBEsol transmission in our DFT code (100 atoms): 31 s on one H100.", "PBEsol transmission in our DFT code (100 atoms): 99 s on one H200.", "LAK transmission in our DFT code, 2 runs (100 atoms): 44 to 106 s each on one H200."]}